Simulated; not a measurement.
{"formula": "TiIrSn", "space_group": "Cm", "property": "band gap under pressure", "method": {"name": "r²SCAN, from cells of slightly less and more volume with the shape and atoms relaxed, at 0 K", "program": "dft", "known_error": "In our tests of r²SCAN on nine mostly stiff crystals without moments, the gap's dE/d ln V was on average 1.0 eV from the measured one and its dE/dP 7 meV per GPa, though a soft crystal's error per GPa can be many times that."}, "notes": ["The slopes leave out spin–orbit coupling, which can change them.", "The remaining notes are on the crystal's structure and ground state.", "In an intermetallic compound, boride, carbide or silicide of a transition metal, the gap in r²SCAN can be too wide as well as too narrow."], "caution": "Some of these results are doubtful; see the notes after them.", "values": {"gap_slope_with_pressure_meV_per_GPa": 3.5, "gap_slope_with_log_volume_eV": -0.52, "least_direct_gap_slope_with_log_volume_eV": null, "hydrostatic_bulk_modulus_GPa": 151}, "structure": {"cell": {"a": 7.661, "b": 4.566, "c": 7.47, "beta": 120.5}, "sites": [["Ti", "2a", 0, 0, 0], ["Ti", "2a", 0.0903, 0, 0.5097], ["Ir", "2a", 0.2854, 0, 0.911], ["Ir", "2a", 0.3388, 0, 0.3552], ["Sn", "2a", 0.5537, 0, 0.7705], ["Sn", "2a", 0.6422, 0, 0.2812]], "relaxed_in": "r²SCAN", "starting_structure": "a guess, made by putting other elements into another crystal's structure, and relaxing or resizing it with learned potentials"}, "ground_state": {"method": "r²SCAN", "program": "dft", "energy_above_hull_meV_per_atom": 0, "band_gap_eV": 0.53, "band_gap_with_spin_orbit_eV": 0.5, "magnetic_order": "none"}, "notes_on_the_results": {"notes": ["With 2% less and more volume (steps of 0.02 in ln V), and the shape and atoms relaxed, the pressure changes by +3.16 and −2.87 GPa, which is a bulk modulus of 151 GPa. Each 1% of volume changes a by 0.26%, b by 0.29% and c by 0.52%, and the angles too.", "The r²SCAN gap changes by +8 meV when squeezed and by −13 meV when stretched, so dE/d ln V is −0.52 eV and dE/dP is 3.5 meV per GPa. The two sides differ, so that slope is rough.", "The least direct gap changes by +38 meV when squeezed and by −52 meV when stretched. Those make no single slope. The squeezed side alone gives a dE/d ln V of −1.91 eV and the stretched side −2.58, and neither counts as a result.", "A slope of under 1 eV in the volume is within the method's error, so even its sign is unsure."]}, "run_times": {"this_property": ["r²SCAN relaxation in a fixed cell, 7 runs (6 atoms, 324 k-points): from 9 s (2 steps) to 32 s (5 steps) on 16 vCPUs (Intel Xeon), summing to 1.9 min.", "r²SCAN single point with band energies, 3 runs (6 atoms): from 15 s (196 k-points, bands at 93 k-points) to 16 s (240 k-points, bands at 90 k-points) on 4 vCPUs (Intel Xeon), summing to 46 s.", "Together these used 34 vCPU-minutes."]}}